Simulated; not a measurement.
{"formula": "ScCo4Ru", "space_group": "F-43m", "property": "magnetocrystalline anisotropy and orbital moments", "method": {"name": "r²SCAN with spin–orbit coupling, by second variation with a local stand-in for r²SCAN's exchange–correlation kernel in the spins' response", "program": "dft", "known_error": "We haven't tested its orbital moments against measurements."}, "notes": ["Orbital moments are means over a site's atoms, within atomic spheres, in second variation, and positive where parallel to the atom's spin.", "The finest k-mesh has 512 points, with 54 empty bands and a smearing of 0.1 eV.", "The remaining notes are on the crystal's structure and ground state.", "r²SCAN puts the magnetic metals Cr, Fe and Co too low in energy beside many of their compounds, so one that has been made can seem unstable, most of all where that element is among its competing phases.", "r²SCAN can give a metal moments that are too large, or that the real one lacks, and can choose the wrong order."], "caution": "The crystal's structure or ground state is in some doubt; see the notes after the results.", "structure": {"cell": {"a": 6.745}, "sites": [["Sc", "4a", 0, 0, 0], ["Co", "16e", 0.6255, 0.6255, 0.6255], ["Ru", "4c", 0.25, 0.25, 0.25]], "relaxed_in": "r²SCAN", "starting_structure": "a calculated one from the Alexandria database"}, "values": {"anisotropy_constant_MJ_per_m3": null, "spin_magnetisation_T": 1.23, "orbital_moments_μB": {"spins along a": {"Sc": -0.018, "Co": 0.085, "Ru": 0.071}}}, "ground_state": {"method": "r²SCAN", "program": "dft", "energy_above_hull_meV_per_atom": 42, "magnetic_order": "ferromagnetic"}, "notes_on_the_results": {"notes": ["Spin–orbit coupling is added to the collinear state by second variation. In r²SCAN the spin moments within atomic spheres are Sc −0.32, Co 1.92, Ru 1.49 μB.", "The crystal and its order are cubic, so to second order in the coupling no direction is favoured. The fourth-order constant that is left isn't calculated. In a metal it is usually some hundredths of a MJ/m³, but can be much more where an atom has a large orbital moment.", "The remaining notes are on the crystal's structure and ground state.", "The ground state leaves out spin–orbit coupling, which is strong on Ru, and can change or remove the moments, and with them the order and any gap."]}, "run_times": {"this_property": ["r²SCAN single point with force-theorem magnetic anisotropy (6 atoms, 8×8×8 k-mesh, spin-polarised): 42 s on 4 vCPUs (AMD EPYC)."]}}